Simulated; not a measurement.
{"formula": "BaCuSi2O6", "space_group": "I4_1/acd", "property": "altermagnetism and spin splitting", "method": {"name": "r²SCAN+U (U = 3 eV on Cu)", "program": "dft", "known_error": "Its classing of a given order agreed with a second analysis for all 137 antiferromagnets in our tests, and r²SCAN overstated the largest splitting by 40% in the one metal that we set against photoemission (Yang et al., arXiv:2405.12575)."}, "notes": ["These values belong to the calculated collinear order, which may well not be the real one, and another order would have others.", "The remaining notes are on the crystal's structure and ground state.", "In our tests on ten oxides and oxychlorides of divalent Cu, the gap in r²SCAN with a U missed measured ones by 0.4 eV on average, and was from 1.0 too narrow to 0.4 too wide.", "r²SCAN+U can choose the wrong magnetic order, or give one to a crystal that really has none."], "caution": "Some of these results are doubtful; see the notes after them.", "values": {"is_altermagnet": true, "largest_spin_moment_within_a_sphere_μB": 0.7, "wave_type": "d", "mean_splitting_in_the_top_1_eV_of_filled_states_eV": 0.009, "mean_splitting_in_the_bottom_1_eV_of_empty_states_eV": 0.0, "largest_splitting_in_those_filled_states_eV": 0.049, "is_clearly_below_other_sorts_of_order": false, "best_other_order_less_best_altermagnet_meV_per_magnetic_atom": 0.0}, "structure": {"origin_choice": 2, "cell": {"a": 9.977, "c": 22.537}, "sites": [["Ba", "16e", 0.2364, 0, 0.25], ["Cu", "16d", 0, 0.25, 0.0655], ["Si", "32g", 0.0014, 0.026, 0.8746], ["O", "32g", 0.0329, 0.0591, 0.0667], ["O", "32g", 0.0352, 0.0578, 0.6846], ["O", "32g", 0.1267, 0.1223, 0.3576]], "relaxed_in": "r²SCAN+U (U = 3 eV on Cu)", "starting_structure": "a measured one from the Crystallography Open Database"}, "ground_state": {"method": "r²SCAN+U", "program": "dft", "energy_above_hull_meV_per_atom": 0, "magnetic_order": "antiferromagnetic"}, "notes_on_the_results": {"notes": ["In the calculated order, spins are opposed in all of the Cu–Cu pairs at 2.68 Å. The real crystal's pattern can be another.", "It is an altermagnet, of d-wave type. No translation or inversion takes one spin's atoms to the other's, but a fourfold screw rotation does. So the two spins' bands are split, with a sign that changes across two surfaces through Γ. Of the orders that were searched, the best that isn't an altermagnet lies within 0.5 meV per Cu of it, which is too close to rank. That compares the best order of each sort on the structure and k-points of the search's rougher runs, and so leaves out what each gains by relaxing. An order that alternates from cell to cell is no altermagnet. For each of the 3 distinct ways to double the cell, the one that is most like this order was also run, with no atom moved from this order's own relaxed structure. The lowest of those, which alternates across the (001) planes, lies within 0.5 meV per Cu of it, which is too close to rank. The energy that is given for the best other order counts the lowest of the doubled cells too.", "The splittings leave out spin–orbit coupling, and are between each band and the same band of the other spin at its k-point. A mean splitting is over a mesh of 251 k-points that is skewed to keep off the planes where symmetry allows no splitting. The largest splitting found in the top 1 eV of the filled states is 0.049 eV, between −0.93 and −0.88 eV from the valence top, at a point near k = (0.5, 0.2, 0.17). Bands are paired in order of energy, which understates a splitting where they cross. Here k is in the reciprocal axes of the conventional cell.", "The remaining notes are on the crystal's structure and ground state.", "In rougher runs, whose k-points may differ, another magnetic order lies only 1.7 meV per Cu above the one that is given, and has a gap in r²SCAN+U that is about 0.3 eV narrower."]}, "run_times": {"this_property": ["r²SCAN+U single point with band energies (80 atoms, 32 k-points, bands at 125 k-points, spin-polarised): 9.6 min on 16 vCPUs (Intel Xeon).", "r²SCAN+U single point, 4 runs (spin-polarised): from 2.0 min (80 atoms, 32 k-points) to 4.0 min (160 atoms, 16 k-points) on 16 vCPUs (Intel Xeon), summing to 13 min.", "Together these used 5.9 vCPU-hours."]}}